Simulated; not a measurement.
{"formula": "Mg3PdO2(BO3)2", "space_group": "C2/m", "property": "dielectric response", "method": {"name": "r²SCAN perturbation theory, at 0 K", "program": "dft", "known_error": "In our tests against measurements, in r²SCAN, electronic permittivities under 5, in transition metals' compounds, were typically 10% off (4 crystals), and static ones under 20 were 4% off (85, mostly measured at room temperature)."}, "notes": ["The indices and the reflectance, at normal incidence, hold well below the gap and above the vibrations, and the polarisability is by Clausius and Mossotti's relation. A single permittivity is a mean over directions, and the single index and the reflectance follow from the mean electronic permittivity. The principal indices are listed lowest first, and the birefringence is their spread.", "Tensors have x along a and y in the plane of a and b, and a Born tensor is that of the atom at its site's listed position, with a row for each direction of the field. An element's sites are numbered in the structure's order.", "The listed frequencies are harmonic, at Γ and transverse, with each degenerate set given once. Stability away from Γ wasn't calculated.", "The remaining notes are on the crystal's structure and ground state.", "In our tests on compounds of Rh, Ir, Pd, Pt or Au with oxygen or a halogen, the gap in r²SCAN was typically 30 to 50% narrower than HSE06's, which may itself be too wide."], "caution": "Some of these results are doubtful; see the notes after them.", "values": {"static_permittivity": 9.1, "electronic_permittivity": 4.61, "ionic_permittivity": 4.49, "refractive_index": 2.15, "principal_refractive_indices": [1.939, 2.197, 2.291], "birefringence": 0.352, "reflectance_below_the_gap": 0.133, "electronic_polarisability_Å3_per_formula_unit": 17.6, "static_permittivity_tensor": [[9.11, 0, 0.5], [0, 9.54, 0], [0.5, 0, 8.65]], "electronic_permittivity_tensor": [[4.05, 0, 0.48], [0, 5.25, 0], [0.48, 0, 4.53]], "born_charges_e": [{"site": "Mg1", "mean": 1.93, "tensor": [[0.9, 0, -0.25], [0, 1.99, 0], [-0.54, 0, 2.88]]}, {"site": "Mg2", "mean": 2.34, "tensor": [[2.67, 0, 0.25], [0, 1.99, 0], [-0.2, 0, 2.37]]}, {"site": "Pd", "mean": 2.84, "tensor": [[1.32, 0, 0.66], [0, 4.99, 0], [0.48, 0, 2.22]]}, {"site": "B", "mean": 2.03, "tensor": [[2.92, 0, -0.84], [0, 0.83, 0], [1.03, 0, 2.36]]}, {"site": "O1", "mean": -1.51, "tensor": [[-0.8, 0, 0.17], [0, -2.69, 0], [0.36, 0, -1.03]]}, {"site": "O2", "mean": -1.79, "tensor": [[-2.16, 0, 0.66], [0, -1.25, 0], [0.14, 0, -1.98]]}, {"site": "O3", "mean": -2.08, "tensor": [[-1.97, 0, -0.32], [0, -1.49, 0], [-0.79, 0, -2.77]]}, {"site": "O4", "mean": -1.38, "tensor": [[-1.77, 0, -0.13], [0, -0.87, 0], [-0.51, 0, -1.51]]}], "infrared_active_frequencies_cm-1": [96, 159, 219, 238, 240, 291, 313, 373, 373, 405, 407, 413, 540, 547, 607, 663, 675, 704, 922, 1131, 1412], "permittivity_that_each_adds": [0.16, 0.04, 0.25, 0.0, 0.14, 0.57, 0.06, 0.53, 0.52, 0.63, 0.01, 0.35, 0.16, 0.47, 0.05, 0.02, 0.01, 0.11, 0.04, 0.23, 0.13], "other_optical_frequencies_cm-1": [165, 178, 266, 289, 309, 324, 364, 385, 425, 431, 518, 573, 636, 655, 705, 931, 1238, 1433], "highest_polar_longitudinal_frequency_cm-1": 1483}, "structure": {"cell": {"a": 16.832, "b": 3.09, "c": 5.203, "beta": 90.39}, "sites": [["Mg", "2a", 0, 0, 0], ["Mg", "4i", 0.1847, 0, 0.3356], ["Pd", "2d", 0, 0.5, 0.5], ["B", "4i", 0.3508, 0, 0.1585], ["O", "4i", 0.0591, 0, 0.3428], ["O", "4i", 0.3086, 0, 0.3801], ["O", "4i", 0.3227, 0, 0.9169], ["O", "4i", 0.4362, 0, 0.1715]], "relaxed_in": "r²SCAN", "starting_structure": "a guess, made by putting other elements into another crystal's structure, and relaxing or resizing it with learned potentials"}, "ground_state": {"method": "r²SCAN", "program": "dft", "energy_above_hull_meV_per_atom": 0, "magnetic_order": "none"}, "notes_on_the_results": {"notes": ["The k-mesh may be coarse for the vibrations. It wasn't refined further, since a small error in their forces would change the static permittivity by under 4%.", "Of the 4.49 that the ions add to the mean permittivity, 0.63 comes from the vibration at 405 cm⁻¹ (kinetic energy 49% O and 44% Mg), 0.57 from that at 291 cm⁻¹ (67% O and 22% Mg) and 0.53 from that at 373 cm⁻¹ (51% Mg and 39% O). The lowest vibration that adds 0.1 or more is at 96 cm⁻¹ (43% O, 33% Mg and 21% Pd), and adds 0.16. The polar vibrations' mean frequency, weighted by what each adds and taken over inverse squares, is 299 cm⁻¹.", "The lowest optical vibration's kinetic energy is 43% O, 33% Mg and 21% Pd, and the highest one's 74% B and 25% O.", "The structure's symmetry forbids piezoelectricity."]}, "run_times": {"this_property": ["r²SCAN DFPT Γ-point phonons, permittivity and Born charges with their ground state (14 atoms, 135 k-points, further k-points of its own for the field's response): 31 s on 16 vCPUs (AMD EPYC)."]}}